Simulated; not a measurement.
{"material": "amorphous Al₀.₅Sn₀.₅O₁.₀₇N₀.₄₆ on Si", "family": "amorphous insulators on silicon, germanium and other cubic channels", "design": {"channel": "Si", "host": "Al", "guest": "Sn", "share": 0.5, "nitrogen": 0.3}, "what": "one periodic stack of amorphous Al₀.₅Sn₀.₅O₁.₀₇N₀.₄₆ and Si(001), with two interfaces", "formula": "Al27Sn27N29O67Si88", "method": "A stack is periodic, with two abrupt interfaces on Si(001), and has no native oxide, interlayer, hydrogen or fixed charge. The insulator has just enough extra anions to take the electrons of the faces' cut bonds. The insulator was melted and quenched between the faces by the learned potential PET-MAD, with every mass set to 25 u, under restraints that keep the channel whole, its back bonds free of anions, the anions apart and the film unpolarised. Then r²SCAN relaxed it for up to about eight steps at one k-point, with the channel's inner planes held, and lined up the two sides by the potentials at their atoms. The insulator's edges are medians over 6 cells of the glass alone, which PET-MAD quenched and r²SCAN relaxed. They are from PBE0 with 1/ε∞ of exact exchange, in one snapshot of PET-MAD's zero-point and 300 K vibrations. The channel's edges are HSE06's at r²SCAN's lattice, with the valence edge raised as spin–orbit coupling raises r²SCAN's. The code is our DFT code, but for the channel's lattice and spin–orbit shift and the glass's ε∞, which are VASP's.", "check_against_measurements": {"summary": "This method failed its check, against internal photoemission from one group on 12 channels and photoemission from seven groups on silicon. Between channels, a change in the insulator's conduction edge over the channel's valence edge was 0.68 eV off (root mean square), where 0.5 was allowed and predicting no change gives 0.70. A change of insulator was 0.69 eV off for electrons, against 0.64, and 0.87 for holes, against 0.92. Without silica, both were about twice as far off as predicting no change. Against internal photoemission, the conduction edges of insulators other than silica lay 0.5 eV too low on silicon, on average, and 0.5 eV too high on germanium. Barriers for holes were 0.7 eV too high on average, and Al₂O₃'s and HfO₂'s on silicon 0.9 to 2.3 eV too high. Nine of the alloy channels weren't compared, SiGe among them. The channel's gap, which the barrier for electrons subtracts, is unchecked, as are the density, the permittivity and the bonds.", "properties": {}}, "caveats": ["The potential feels no long-range field, and it sets where the ions near the interface end up, and so the interface's dipole. Melting eight pairs again in r²SCAN moved their mean barriers by up to 0.7 eV, and the standard errors leave that out.", "A stack has a gap if r²SCAN gives it over 0.3 eV at its one k-point. The others are averaged in, and the mean is unsound if they are the majority.", "By our own rule, a cell is partly crystallised if its cations' strongest Bragg peak is over half a perfect crystal's. Glassy ones have 0.15 to 0.4 of it, and some lie between.", "The hybrid's gaps of these glasses can miss those of real films by about 2 eV either way. Silica's is 9.9 eV against a measured 8.9 (Afanas'ev and Stesmans, 2000)."], "against_photoemission": "This very pair wasn't compared. In the check's Al₂O₃ on Si, the insulator's conduction edge over the channel's valence edge is 1.37 eV below the median of 4 series of measurements (whose values span 0.6 eV), and the barrier for holes is 1.87 eV above the median of 6 series of measurements (whose values span 1.0 eV). In the check's Al₂Hf₂O₇ on Si, the insulator's conduction edge over the channel's valence edge is 0.76 eV below one group's measured value, and the barrier for holes is 1.77 eV above one group's measured value. In the check's AlLaO₃ on Si, the insulator's conduction edge over the channel's valence edge is within 0.1 eV of one group's measured value, and the barrier for holes is 0.36 eV above what follows from that group's gap of the insulator. Nitrogen moves the valence edge, and this design may miss by another amount.", "this_stack": {"electron_barrier_ev": -0.282, "hole_barrier_ev": 1.814, "r2scan_gap_at_one_k_point_ev": 0.368}, "mean_of_all_stacks": {"electron_barrier_ev": null, "hole_barrier_ev": null, "percent_with_a_gap": 10.0}, "partly_crystallised": false, "strongest_bragg_peak_of_the_cations": 0.171, "mean_atom_of_the_channel_faces": {"bonds_to_insulator_anions": 2.188, "bonds_to_insulator_cations": 0.125, "bonds_along_the_face": 0.0, "share_with_under_four_bonds": 0.062}, "largest_force_left_ev_angstrom": 0.148, "quench_ps": 13.8, "structure_from_learned_potential": {"lattice_angstrom": [[10.88, 0.0, 0.0], [0.0, 10.88, 0.0], [0.0, 0.0, 33.72]], "sites_fractional": [["Si", 0.0195, 0.0067, 0.4019], ["Si", 0.2125, 0.2211, 0.407], ["Si", 0.9378, 0.5191, 0.4143], ["Si", 0.2806, 0.7667, 0.4092], ["Si", 0.4863, 0.9764, 0.3996], ["Si", 0.8218, 0.26, 0.3999], ["Si", 0.5224, 0.503, 0.4065], ["Si", 0.713, 0.731, 0.403], ["Si", 0.0868, 0.3519, 0.3684], ["Si", 0.3677, 0.1265, 0.3652], ["Si", 0.1334, 0.8634, 0.3651], ["Si", 0.3695, 0.6099, 0.3667], ["Si", 0.6417, 0.3648, 0.3665], ["Si", 0.8824, 0.1048, 0.3562], ["Si", 0.6136, 0.8644, 0.3579], ["Si", 0.8609, 0.6327, 0.3606], ["Si", 0.9948, 0.2397, 0.3186], ["Si", 0.248, 0.9983, 0.3237], ["Si", 0.9997, 0.7503, 0.3236], ["Si", 0.2315, 0.4925, 0.3273], ["Si", 0.5022, 0.2498, 0.3256], ["Si", 0.7417, 0.9913, 0.321], ["Si", 0.487, 0.7355, 0.3219], ["Si", 0.747, 0.4967, 0.3224], ["Si", 0.125, 0.125, 0.2823], ["Si", 0.375, 0.375, 0.2823], ["Si", 0.125, 0.625, 0.2823], ["Si", 0.375, 0.875, 0.2823], ["Si", 0.625, 0.125, 0.2823], ["Si", 0.875, 0.375, 0.2823], ["Si", 0.625, 0.625, 0.2823], ["Si", 0.875, 0.875, 0.2823], ["Si", 0.0, 0.0, 0.242], ["Si", 0.25, 0.25, 0.242], ["Si", 0.0, 0.5, 0.242], ["Si", 0.25, 0.75, 0.242], ["Si", 0.5, 0.0, 0.242], ["Si", 0.75, 0.25, 0.242], ["Si", 0.5, 0.5, 0.242], ["Si", 0.75, 0.75, 0.242], ["Si", 0.125, 0.375, 0.2017], ["Si", 0.375, 0.125, 0.2017], ["Si", 0.125, 0.875, 0.2017], ["Si", 0.375, 0.625, 0.2017], ["Si", 0.625, 0.375, 0.2017], ["Si", 0.875, 0.125, 0.2017], ["Si", 0.625, 0.875, 0.2017], ["Si", 0.875, 0.625, 0.2017], ["Si", 0.0, 0.25, 0.1613], ["Si", 0.25, 0.0, 0.1613], ["Si", 0.0, 0.75, 0.1613], ["Si", 0.25, 0.5, 0.1613], ["Si", 0.5, 0.25, 0.1613], ["Si", 0.75, 0.0, 0.1613], ["Si", 0.5, 0.75, 0.1613], ["Si", 0.75, 0.5, 0.1613], ["Si", 0.125, 0.125, 0.121], ["Si", 0.375, 0.375, 0.121], ["Si", 0.125, 0.625, 0.121], ["Si", 0.375, 0.875, 0.121], ["Si", 0.625, 0.125, 0.121], ["Si", 0.875, 0.375, 0.121], ["Si", 0.625, 0.625, 0.121], ["Si", 0.875, 0.875, 0.121], ["Si", 0.9972, 0.999, 0.081], ["Si", 0.2576, 0.2482, 0.0758], ["Si", 0.0042, 0.4967, 0.0788], ["Si", 0.2519, 0.7493, 0.08], ["Si", 0.5006, 0.0031, 0.0783], ["Si", 0.7499, 0.2567, 0.0811], ["Si", 0.4962, 0.505, 0.0808], ["Si", 0.7468, 0.7578, 0.0809], ["Si", 0.1424, 0.386, 0.0356], ["Si", 0.3951, 0.1288, 0.0295], ["Si", 0.1142, 0.8661, 0.0406], ["Si", 0.3914, 0.6427, 0.0397], ["Si", 0.6344, 0.3944, 0.0416], ["Si", 0.8843, 0.1384, 0.0431], ["Si", 0.6354, 0.8903, 0.0381], ["Si", 0.8633, 0.6214, 0.0447], ["Si", 0.0285, 0.234, 0.0006], ["Si", 0.1983, 0.9895, 0.9899], ["Si", 0.0682, 0.7602, 0.9792], ["Si", 0.2596, 0.5401, 0.9953], ["Si", 0.5508, 0.2514, 0.9981], ["Si", 0.7575, 0.0417, 0.9979], ["Si", 0.5294, 0.7594, 0.9911], ["Si", 0.7292, 0.5385, 0.9975], ["N", 0.6367, 0.594, 0.7616], ["Sn", 0.2305, 0.8223, 0.9033], ["Al", 0.1391, 0.9466, 0.8142], ["O", 0.943, 0.4752, 0.8968], ["Al", 0.4514, 0.9743, 0.7935], ["O", 0.7815, 0.2296, 0.6604], ["N", 0.9454, 0.3697, 0.3961], ["N", 0.8011, 0.4882, 0.9576], ["O", 0.2309, 0.73, 0.4515], ["N", 0.0814, 0.1609, 0.6594], ["O", 0.3967, 0.8047, 0.9715], ["O", 0.8414, 0.5434, 0.4492], ["Al", 0.4685, 0.2679, 0.7654], ["O", 0.3825, 0.4411, 0.8749], ["O", 0.4059, 0.1194, 0.7728], ["O", 0.3306, 0.1722, 0.8657], ["O", 0.3535, 0.9506, 0.906], ["O", 0.1904, 0.499, 0.4954], ["Al", 0.8361, 0.6759, 0.4808], ["N", 0.7671, 0.1894, 0.8238], ["Sn", 0.6156, 0.7424, 0.7936], ["N", 0.1896, 0.9248, 0.6405], ["Sn", 0.5658, 0.865, 0.6372], ["O", 0.3596, 0.1474, 0.614], ["O", 0.7519, 0.3956, 0.7583], ["N", 0.7355, 0.469, 0.8429], ["Al", 0.3038, 0.4648, 0.7752], ["Al", 0.544, 0.1857, 0.6882], ["N", 0.6034, 0.0428, 0.6688], ["Sn", 0.0982, 0.2824, 0.7845], ["Sn", 0.7596, 0.8563, 0.9253], ["Sn", 0.2599, 0.1011, 0.6609], ["N", 0.3992, 0.7852, 0.6561], ["N", 0.1744, 0.6842, 0.7237], ["O", 0.8783, 0.0038, 0.6556], ["O", 0.5155, 0.3107, 0.9524], ["O", 0.413, 0.4043, 0.74], ["Al", 0.6574, 0.5899, 0.8758], ["O", 0.2947, 0.3257, 0.8029], ["Al", 0.6499, 0.4621, 0.7949], ["O", 0.0742, 0.5642, 0.4238], ["O", 0.9578, 0.2634, 0.7419], ["N", 0.7667, 0.7955, 0.4442], ["Al", 0.3831, 0.5941, 0.8527], ["O", 0.1044, 0.1092, 0.9825], ["Sn", 0.1693, 0.4889, 0.6102], ["O", 0.8691, 0.1328, 0.5893], ["N", 0.7882, 0.6959, 0.8907], ["Al", 0.8808, 0.5982, 0.9266], ["N", 0.1273, 0.89, 0.951], ["O", 0.1616, 0.6433, 0.9766], ["O", 0.0517, 0.5266, 0.6622], ["Al", 0.1255, 0.6216, 0.4712], ["Al", 0.7732, 0.5435, 0.7339], ["O", 0.5979, 0.2115, 0.7376], ["Sn", 0.924, 0.6742, 0.6597], ["O", 0.0519, 0.2667, 0.4926], ["O", 0.9441, 0.9758, 0.4432], ["Sn", 0.1883, 0.2317, 0.9112], ["Al", 0.8682, 0.3602, 0.9314], ["Sn", 0.6857, 0.9473, 0.7153], ["O", 0.5406, 0.6585, 0.8428], ["O", 0.5334, 0.3468, 0.8067], ["O", 0.576, 0.0316, 0.4331], ["Sn", 0.0337, 0.016, 0.6173], ["O", 0.9116, 0.6328, 0.5955], ["N", 0.8745, 0.9425, 0.8835], ["O", 0.7777, 0.5289, 0.6809], ["O", 0.998, 0.361, 0.8243], ["N", 0.6809, 0.977, 0.5953], ["O", 0.9528, 0.721, 0.9512], ["Al", 0.4427, 0.0586, 0.8771], ["N", 0.996, 0.6912, 0.5007], ["Sn", 0.0498, 0.6815, 0.7696], ["Sn", 0.8081, 0.5268, 0.5613], ["O", 0.2985, 0.6708, 0.8878], ["Sn", 0.9028, 0.7973, 0.8444], ["Al", 0.6927, 0.305, 0.857], ["Al", 0.1944, 0.3456, 0.4903], ["Al", 0.7525, 0.0833, 0.6318], ["Al", 0.9762, 0.1425, 0.4647], ["O", 0.7698, 0.8224, 0.8055], ["N", 0.9744, 0.8927, 0.5765], ["O", 0.2601, 0.939, 0.5557], ["Al", 0.6206, 0.2008, 0.926], ["O", 0.9229, 0.09, 0.5131], ["O", 0.2696, 0.9972, 0.7135], ["N", 0.8168, 0.1786, 0.4428], ["N", 0.1229, 0.0992, 0.7869], ["O", 0.74, 0.6268, 0.5202], ["O", 0.1575, 0.4446, 0.7497], ["O", 0.3312, 0.4782, 0.9591], ["Al", 0.1581, 0.5262, 0.7016], ["O", 0.384, 0.8763, 0.4146], ["O", 0.2832, 0.4737, 0.672], ["O", 0.1185, 0.8686, 0.8597], ["O", 0.6836, 0.8009, 0.6807], ["N", 0.662, 0.1545, 0.9801], ["O", 0.9155, 0.6149, 0.7379], ["N", 0.3451, 0.0434, 0.9878], ["Al", 0.398, 0.38, 0.6885], ["Al", 0.4096, 0.3061, 0.8472], ["O", 0.5468, 0.3439, 0.6678], ["Al", 0.9129, 0.481, 0.8446], ["N", 0.1018, 0.1233, 0.4229], ["O", 0.5523, 0.8904, 0.7609], ["O", 0.9722, 0.6263, 0.8242], ["Al", 0.4503, 0.9523, 0.9502], ["O", 0.2915, 0.9232, 0.7921], ["O", 0.9792, 0.2898, 0.9597], ["Sn", 0.2547, 0.8208, 0.6909], ["Sn", 0.461, 0.2672, 0.4791], ["Sn", 0.7137, 0.3942, 0.6494], ["N", 0.8239, 0.053, 0.7367], ["O", 0.4759, 0.4389, 0.4455], ["N", 0.4873, 0.8123, 0.582], ["Sn", 0.7819, 0.2127, 0.7659], ["O", 0.5115, 0.9798, 0.8391], ["O", 0.5931, 0.8501, 0.9504], ["O", 0.5662, 0.5399, 0.913], ["O", 0.61, 0.6241, 0.4112], ["O", 0.273, 0.2879, 0.4458], ["O", 0.2991, 0.2691, 0.5223], ["O", 0.5486, 0.2574, 0.876], ["O", 0.9348, 0.3979, 0.5604], ["N", 0.8505, 0.9751, 0.9624], ["O", 0.4608, 0.0953, 0.5312], ["O", 0.6247, 0.6418, 0.9863], ["N", 0.7748, 0.2496, 0.9031], ["Sn", 0.8282, 0.9734, 0.553], ["Sn", 0.9764, 0.2293, 0.5482], ["N", 0.1839, 0.6753, 0.5911], ["O", 0.117, 0.1493, 0.5758], ["N", 0.7002, 0.9528, 0.5109], ["Al", 0.4487, 0.4446, 0.926], ["Al", 0.2604, 0.0564, 0.7611], ["Sn", 0.9434, 0.1327, 0.6972], ["Sn", 0.5539, 0.9502, 0.5483], ["Sn", 0.748, 0.9871, 0.4543], ["Al", 0.9904, 0.9945, 0.9292], ["O", 0.3238, 0.5894, 0.8047], ["O", 0.3787, 0.2144, 0.6925], ["O", 0.0227, 0.8478, 0.7928], ["O", 0.6845, 0.4491, 0.596], ["Sn", 0.0399, 0.7303, 0.557], ["N", 0.0483, 0.1161, 0.8949], ["Sn", 0.3044, 0.818, 0.5994], ["Sn", 0.8836, 0.1322, 0.867], ["Sn", 0.2979, 0.1179, 0.5588], ["O", 0.5375, 0.0626, 0.9196]]}, "structure_after_r2scan": {"lattice_angstrom": [[10.88, 0.0, 0.0], [0.0, 10.88, 0.0], [0.0, 0.0, 33.72]], "sites_fractional": [["Si", 0.0239, 0.0114, 0.4054], ["Si", 0.2128, 0.2274, 0.4088], ["Si", 0.9403, 0.522, 0.4163], ["Si", 0.2848, 0.7703, 0.4112], ["Si", 0.4873, 0.98, 0.4008], ["Si", 0.8272, 0.2613, 0.4041], ["Si", 0.5277, 0.5077, 0.4082], ["Si", 0.715, 0.7366, 0.4024], ["Si", 0.0883, 0.3538, 0.3699], ["Si", 0.368, 0.13, 0.3672], ["Si", 0.1338, 0.8666, 0.3658], ["Si", 0.3699, 0.6131, 0.3667], ["Si", 0.6437, 0.364, 0.3667], ["Si", 0.8836, 0.1046, 0.3579], ["Si", 0.6129, 0.8684, 0.3588], ["Si", 0.8637, 0.6346, 0.3625], ["Si", 0.9956, 0.2413, 0.32], ["Si", 0.2502, 0.0008, 0.3246], ["Si", 0.0001, 0.751, 0.3241], ["Si", 0.2316, 0.4919, 0.3279], ["Si", 0.5021, 0.2502, 0.326], ["Si", 0.7432, 0.9927, 0.3216], ["Si", 0.4888, 0.7376, 0.3223], ["Si", 0.75, 0.4987, 0.3235], ["Si", 0.125, 0.125, 0.2823], ["Si", 0.375, 0.375, 0.2823], ["Si", 0.125, 0.625, 0.2823], ["Si", 0.375, 0.875, 0.2823], ["Si", 0.625, 0.125, 0.2823], ["Si", 0.875, 0.375, 0.2823], ["Si", 0.625, 0.625, 0.2823], ["Si", 0.875, 0.875, 0.2823], ["Si", 0.0, 0.0, 0.242], ["Si", 0.25, 0.25, 0.242], ["Si", 0.0, 0.5, 0.242], ["Si", 0.25, 0.75, 0.242], ["Si", 0.5, 0.0, 0.242], ["Si", 0.75, 0.25, 0.242], ["Si", 0.5, 0.5, 0.242], ["Si", 0.75, 0.75, 0.242], ["Si", 0.125, 0.375, 0.2017], ["Si", 0.375, 0.125, 0.2017], ["Si", 0.125, 0.875, 0.2017], ["Si", 0.375, 0.625, 0.2017], ["Si", 0.625, 0.375, 0.2017], ["Si", 0.875, 0.125, 0.2017], ["Si", 0.625, 0.875, 0.2017], ["Si", 0.875, 0.625, 0.2017], ["Si", 0.0, 0.25, 0.1613], ["Si", 0.25, 0.0, 0.1613], ["Si", 0.0, 0.75, 0.1613], ["Si", 0.25, 0.5, 0.1613], ["Si", 0.5, 0.25, 0.1613], ["Si", 0.75, 0.0, 0.1613], ["Si", 0.5, 0.75, 0.1613], ["Si", 0.75, 0.5, 0.1613], ["Si", 0.125, 0.125, 0.121], ["Si", 0.375, 0.375, 0.121], ["Si", 0.125, 0.625, 0.121], ["Si", 0.375, 0.875, 0.121], ["Si", 0.625, 0.125, 0.121], ["Si", 0.875, 0.375, 0.121], ["Si", 0.625, 0.625, 0.121], ["Si", 0.875, 0.875, 0.121], ["Si", 0.9959, 0.0003, 0.0812], ["Si", 0.2572, 0.2488, 0.0758], ["Si", 0.0045, 0.4958, 0.0785], ["Si", 0.2485, 0.7509, 0.0809], ["Si", 0.5026, 0.0044, 0.078], ["Si", 0.7504, 0.2561, 0.0814], ["Si", 0.4975, 0.5031, 0.082], ["Si", 0.7447, 0.7612, 0.0806], ["Si", 0.1414, 0.3852, 0.0345], ["Si", 0.396, 0.1329, 0.0307], ["Si", 0.1115, 0.8662, 0.0413], ["Si", 0.3818, 0.6337, 0.0425], ["Si", 0.638, 0.3978, 0.0429], ["Si", 0.8803, 0.1354, 0.0427], ["Si", 0.6366, 0.8935, 0.0359], ["Si", 0.8593, 0.6197, 0.0456], ["Si", 0.0207, 0.2376, 0.0019], ["Si", 0.2004, 0.9891, 0.9912], ["Si", 0.0679, 0.7624, 0.9793], ["Si", 0.2568, 0.5375, 0.9955], ["Si", 0.551, 0.2584, 0.998], ["Si", 0.7547, 0.045, 0.9955], ["Si", 0.5113, 0.7502, 0.0019], ["Si", 0.7249, 0.5469, 0.9973], ["N", 0.6175, 0.5859, 0.7565], ["Sn", 0.2149, 0.8388, 0.8994], ["Al", 0.1314, 0.9453, 0.808], ["O", 0.9349, 0.4777, 0.8961], ["Al", 0.4526, 0.9858, 0.7963], ["O", 0.7104, 0.2354, 0.6505], ["N", 0.9476, 0.3709, 0.3994], ["N", 0.7943, 0.4968, 0.9569], ["O", 0.2366, 0.7291, 0.4534], ["N", 0.0978, 0.1478, 0.67], ["O", 0.407, 0.808, 0.9727], ["O", 0.8468, 0.5485, 0.4521], ["Al", 0.4754, 0.2708, 0.7596], ["O", 0.3794, 0.4545, 0.8733], ["O", 0.4085, 0.1293, 0.7729], ["O", 0.3171, 0.1892, 0.8655], ["O", 0.346, 0.9561, 0.9067], ["O", 0.1898, 0.5025, 0.5006], ["Al", 0.8413, 0.6897, 0.4794], ["N", 0.7679, 0.2106, 0.8222], ["Sn", 0.5997, 0.7358, 0.7874], ["N", 0.196, 0.9208, 0.6416], ["Sn", 0.5691, 0.8652, 0.6396], ["O", 0.3718, 0.137, 0.6142], ["O", 0.7562, 0.4044, 0.758], ["N", 0.7294, 0.478, 0.8411], ["Al", 0.2959, 0.4695, 0.774], ["Al", 0.5645, 0.1997, 0.6804], ["N", 0.6029, 0.0354, 0.6721], ["Sn", 0.0939, 0.2913, 0.7825], ["Sn", 0.7585, 0.8745, 0.9184], ["Sn", 0.2762, 0.0918, 0.6616], ["N", 0.4054, 0.7738, 0.6563], ["N", 0.1692, 0.6827, 0.7229], ["O", 0.8826, 0.0197, 0.6637], ["O", 0.5179, 0.326, 0.9534], ["O", 0.3963, 0.4, 0.7386], ["Al", 0.6544, 0.6026, 0.8737], ["O", 0.2725, 0.3368, 0.8045], ["Al", 0.6458, 0.4643, 0.7926], ["O", 0.0784, 0.5613, 0.4268], ["O", 0.9543, 0.2657, 0.7418], ["N", 0.7691, 0.8031, 0.4437], ["Al", 0.3783, 0.6065, 0.8511], ["O", 0.0956, 0.1067, 0.9818], ["Sn", 0.1574, 0.4931, 0.608], ["O", 0.8835, 0.1289, 0.5952], ["N", 0.7906, 0.7036, 0.8883], ["Al", 0.8761, 0.6054, 0.9253], ["N", 0.1274, 0.8939, 0.9518], ["O", 0.1616, 0.646, 0.9796], ["O", 0.0419, 0.5323, 0.6606], ["Al", 0.1299, 0.6217, 0.4729], ["Al", 0.7586, 0.5443, 0.7284], ["O", 0.6071, 0.2241, 0.7328], ["Sn", 0.9113, 0.6727, 0.6547], ["O", 0.0525, 0.2724, 0.497], ["O", 0.9473, 0.9799, 0.4463], ["Sn", 0.1511, 0.2732, 0.895], ["Al", 0.8583, 0.3653, 0.9317], ["Sn", 0.6936, 0.9487, 0.7168], ["O", 0.5361, 0.6714, 0.8409], ["O", 0.5242, 0.3511, 0.8034], ["O", 0.5768, 0.0348, 0.435], ["Sn", 0.0352, 0.0198, 0.6229], ["O", 0.9285, 0.6189, 0.5912], ["N", 0.8332, 0.9495, 0.8687], ["O", 0.7692, 0.5234, 0.6757], ["O", 0.0082, 0.3605, 0.8285], ["N", 0.6908, 0.9743, 0.5982], ["O", 0.9548, 0.7196, 0.9516], ["Al", 0.4251, 0.0746, 0.8796], ["N", 0.0008, 0.6962, 0.5018], ["Sn", 0.0339, 0.6797, 0.7651], ["Sn", 0.8111, 0.5344, 0.5549], ["O", 0.2861, 0.688, 0.8832], ["Sn", 0.8866, 0.7987, 0.8384], ["Al", 0.6864, 0.315, 0.8564], ["Al", 0.1961, 0.3492, 0.4932], ["Al", 0.7589, 0.0843, 0.6339], ["Al", 0.9804, 0.144, 0.4684], ["O", 0.7666, 0.7938, 0.795], ["N", 0.9729, 0.8867, 0.5843], ["O", 0.2538, 0.9391, 0.5569], ["Al", 0.6124, 0.2118, 0.9258], ["O", 0.9393, 0.0869, 0.518], ["O", 0.2946, 0.9842, 0.7136], ["N", 0.8204, 0.182, 0.4474], ["N", 0.1146, 0.0992, 0.774], ["O", 0.7431, 0.6527, 0.5197], ["O", 0.146, 0.4515, 0.7491], ["O", 0.3294, 0.4844, 0.958], ["Al", 0.1472, 0.5269, 0.6995], ["O", 0.3872, 0.8788, 0.4176], ["O", 0.2675, 0.4681, 0.6702], ["O", 0.104, 0.8827, 0.8553], ["O", 0.6834, 0.7963, 0.6853], ["N", 0.661, 0.1623, 0.9799], ["O", 0.8997, 0.6201, 0.7329], ["N", 0.3448, 0.0443, 0.9904], ["Al", 0.3857, 0.3787, 0.6867], ["Al", 0.4037, 0.3176, 0.8454], ["O", 0.5308, 0.3697, 0.6652], ["Al", 0.9083, 0.4825, 0.8434], ["N", 0.1054, 0.1274, 0.4265], ["O", 0.547, 0.8981, 0.7637], ["O", 0.9683, 0.6258, 0.8208], ["Al", 0.4551, 0.951, 0.9493], ["O", 0.2906, 0.9372, 0.7938], ["O", 0.9635, 0.2865, 0.9609], ["Sn", 0.2606, 0.812, 0.69], ["Sn", 0.4602, 0.2697, 0.4763], ["Sn", 0.6867, 0.4123, 0.6387], ["N", 0.8261, 0.047, 0.7445], ["O", 0.483, 0.4439, 0.4479], ["N", 0.4927, 0.8188, 0.5837], ["Sn", 0.7789, 0.2205, 0.7636], ["O", 0.5048, 0.004, 0.8422], ["O", 0.5978, 0.8702, 0.9412], ["O", 0.5631, 0.5526, 0.911], ["O", 0.6151, 0.6273, 0.4131], ["O", 0.2723, 0.296, 0.4481], ["O", 0.3001, 0.2684, 0.5245], ["O", 0.5405, 0.2727, 0.8754], ["O", 0.8858, 0.3734, 0.5645], ["N", 0.8496, 0.9865, 0.9582], ["O", 0.4645, 0.0932, 0.5328], ["O", 0.6143, 0.6445, 0.9884], ["N", 0.7655, 0.2559, 0.9025], ["Sn", 0.8376, 0.9722, 0.5556], ["Sn", 0.984, 0.2295, 0.5525], ["N", 0.1894, 0.6757, 0.5909], ["O", 0.1248, 0.1545, 0.5821], ["N", 0.7103, 0.9613, 0.5131], ["Al", 0.4481, 0.4552, 0.9247], ["Al", 0.2703, 0.0595, 0.7577], ["Sn", 0.9843, 0.0959, 0.7144], ["Sn", 0.5646, 0.9544, 0.5503], ["Sn", 0.7492, 0.9911, 0.455], ["Al", 0.0037, 0.033, 0.9405], ["O", 0.3276, 0.5944, 0.8022], ["O", 0.3921, 0.2121, 0.6916], ["O", 0.0161, 0.849, 0.7869], ["O", 0.6677, 0.4966, 0.5896], ["Sn", 0.0475, 0.7383, 0.5574], ["N", 0.0355, 0.1216, 0.8944], ["Sn", 0.3107, 0.8154, 0.599], ["Sn", 0.8679, 0.1314, 0.8666], ["Sn", 0.3012, 0.1158, 0.5593], ["O", 0.5131, 0.0867, 0.9226]]}, "definitions": "The barrier for holes is the channel's valence edge less the insulator's, and that for electrons is the insulator's conduction edge less the channel's. By our own rule, the glass's valence edge passes over one filled level for every 20 anions, which in oxides usually puts it 0.2 to 0.7 eV under the highest, and with nitrogen can put it further. Its conduction edge passes over up to as many empty levels that are spread over fewer than ten atoms.", "notes_on_the_results": {"why_null": "Most of this design's stacks have no gap, so charge can cross their interfaces and pin the line-up. The mean barriers are left null, as are those of each stack with no gap."}, "run_times": ["r²SCAN and HSE06 on the channel's crystal in our DFT code (8 atoms): 26 s on 16 vCPUs (Intel Xeon).", "melt, quench and vibrations of the glass with PET-MAD, 6 runs (121 atoms): 2,800 to 3,407 s each on 4 vCPUs (AMD EPYC).", "r²SCAN relaxation of the glass in our DFT code, 6 runs (121 atoms): 227 to 427 s each on 16 vCPUs (AMD EPYC).", "levels of the glass in our DFT code, once with HSE06 and twice with dielectric-dependent PBE0, 6 runs (121 atoms): 263 to 874 s each on 16 vCPUs (AMD EPYC, Intel Xeon).", "melt and quench of the insulator on the channel with PET-MAD, 10 runs (238 atoms): 907 to 1,417 s each on 16 vCPUs (AMD EPYC).", "r²SCAN relaxation of the stack in our DFT code, 10 runs (238 atoms): 168 to 496 s each on 16 vCPUs (AMD EPYC, Intel Xeon)."]}